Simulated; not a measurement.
{"formula": "Rb2PbNiCl6", "space_group": "Fm-3m", "property": "band gap", "method": {"name": "HSE06, without phonons or spin–orbit coupling, but for the values that name the coupling", "program": "dft", "known_error": "In our tests on 44 magnetic insulators of 3d metals, HSE06 missed the measured gap, mostly an edge of absorption, by 0.7 eV on average, and was usually too wide."}, "notes": ["Whether the gap is direct is judged in the zone of the magnetic cell, which is twice as large as the crystal's primitive cell and folds its bands.", "Excitations within a partly filled d shell can absorb light far below this gap.", "That is with the moments along c, and is only an estimate, since a magnet's band edges may be other states in the two methods.", "The remaining notes are on the crystal's structure and ground state.", "r²SCAN+U+rVV10 can choose the wrong magnetic order, or give one to a crystal that really has none."], "structure": {"cell": {"a": 10.388}, "sites": [["Rb", "8c", 0.25, 0.25, 0.25], ["Pb", "4a", 0, 0, 0], ["Ni", "4b", 0.5, 0.5, 0.5], ["Cl", "24e", 0.2691, 0, 0]], "relaxed_in": "r²SCAN+U+rVV10 (U = 2.4 eV on Ni)", "starting_structure": "a calculated one from the Open Quantum Materials Database"}, "values": {"band_gap_eV": 3.34, "gap_type": "indirect", "least_direct_gap_eV": 3.43, "band_gap_with_spin_orbit_eV": 3.19, "sizes_of_the_largest_moments_within_atomic_spheres_μB": {"Ni": 1.67}}, "ground_state": {"method": "r²SCAN+U+rVV10", "program": "dft", "energy_above_hull_meV_per_atom": 51, "band_gap_eV": 2.58, "band_gap_with_spin_orbit_eV": 2.43, "magnetic_order": "antiferromagnetic"}, "notes_on_the_results": {"notes": ["The gap with spin–orbit coupling is HSE06's, less the 0.15 eV that the coupling takes from the gap in r²SCAN+U+rVV10 on this structure."]}, "run_times": {"this_property": ["HSE06 single point with band energies (20 atoms, 16 k-points, bands at 3 k-points, spin-polarised): 75 s on 16 vCPUs (Intel Xeon)."]}}